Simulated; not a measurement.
{"formula": "CdNiPt2O6", "space_group": "Cmmm", "property": "relaxed structure and formation energy", "method": {"name": "r²SCAN+U (U = 2.4 eV on Ni)", "program": "our DFT code", "known_error": "On oxides and halides with a U in our tests, it missed measured formation enthalpies by 0.03 eV per atom and volumes by 1% on average. Its competing phases and elements may have used any of our builds. Put on one zero, their energies agreed within 0.13 meV per atom in nine of ten, but about one magnetic run in fifty ended in another state."}, "notes": ["A learned potential took the relaxation's first steps, and DFT finished it. No distortion of lower symmetry was looked for, except any that an order of spins or orbitals brings, so the crystal may be unstable against one.", "The values with spin–orbit coupling rest on a further run, with no atom moved. All the others leave it out. In our tests on six compounds, our DFT code and VASP differed by 0.01 eV per atom on average in the coupling's effect on the formation energy.", "The hull is built from a list of measured and predicted phases of these elements, in the same method. Most of those were relaxed by a learned potential and then loosely by DFT, which in a few left the potential's cell as it was.", "The energies of the metals with a U, and of O₂, F₂ and Cl₂, each have a shift that is fitted to measured formation enthalpies.", "A label such as O1 counts that element's sites, in the structure's order.", "The formation energy is relative to hcp Cd, Ni's fitted energy, fcc Pt and O₂'s fitted energy.", "Our list of phases has no other structure of this formula, so none was compared.", "In a compound of low-spin Fe, Co or Ni without moments, the gap in r²SCAN+U can be too wide as well as too narrow."], "caution": "Some of these results are doubtful; see the notes after them.", "structure": {"cell": {"a": 7.088, "b": 9.997, "c": 3.158}, "sites": [["Cd", "2a", 0, 0, 0], ["Ni", "2b", 0.5, 0, 0], ["Pt", "4f", 0.25, 0.25, 0.5], ["O", "4j", 0, 0.1594, 0.5], ["O", "8p", 0.1942, 0.3725, 0]], "relaxed_in": "r²SCAN+U (U = 2.4 eV on Ni)", "before_relaxation": {"source": "a calculated one, made by putting other elements into a structure from the Materials Project or the Crystallography Open Database and relaxing it with the learned potential PET-OMat", "space_group": "Cmmm", "cell": {"a": 7.196, "b": 10.205, "c": 3.198}, "sites": [["Cd", "2a", 0, 0, 0], ["Ni", "2b", 0.5, 0, 0], ["Pt", "4f", 0.25, 0.25, 0.5], ["O", "4j", 0, 0.1611, 0.5], ["O", "8p", 0.198, 0.3709, 0]]}}, "values": {"formation_energy_eV_per_atom": -0.957, "energy_above_hull_meV_per_atom": 35, "band_gap_eV": 0.61, "gap_is_direct": false, "least_direct_gap_eV": 1.29, "density_g_per_cm3": 9.76, "volume_Å3_per_atom": 11.19, "magnetic_order": "none", "list_of_orders": [{"order": "no moments", "energy_meV_per_magnetic_atom": 0}, {"order": "parallel spins (1.6 μB on Ni)", "energy_meV_per_magnetic_atom": 594}], "formation_energy_with_spin_orbit_eV_per_atom": -0.974, "band_gap_with_spin_orbit_eV": 0.67, "least_direct_gap_with_spin_orbit_eV": 1.26, "dimensions_of_bonding": 3, "is_polar": false, "nearest_neighbours_Å": {"Ni–O": 1.88, "Pt–O": 1.99, "Cd–O": 2.24}, "neighbours": {"Cd": "8 O (4 at 2.24 and 4 at 2.51 Å)", "Ni": "4 O at 1.88 Å [NiO₄ square, angles 86 to 94°]", "Pt": "6 O (2 at 1.99 and 4 at 2.04 Å) [PtO₆ octahedron, angles 78 to 102°]", "O1": "2 Pt at 1.99 Å (126° apart) and 2 Cd at 2.24 Å", "O2": "1 Ni at 1.88 Å, 2 Pt at 2.04 Å and 1 Cd at 2.51 Å"}, "shortest_distances_of_other_pairs_Å": {"Cd–Cd": 3.16, "Ni–Ni": 3.16, "Pt–Pt": 3.16, "Cd–Pt": 3.45, "Ni–Pt": 3.45, "Cd–Ni": 3.54}, "lowest_mixture_of_other_formulas": [{"formula": "Cd2Pt3O8", "space_group": "R-3m", "share_of_atoms": 0.65, "formation_energy_eV_per_atom": -0.98, "structure_is_by_analogy": true}, {"formula": "NiO", "space_group": "Fm-3m", "share_of_atoms": 0.2, "formation_energy_eV_per_atom": -1.234, "structure_is_from": "the Materials Project"}, {"formula": "PtO2", "space_group": "Pnnm", "share_of_atoms": 0.15, "formation_energy_eV_per_atom": -0.724, "structure_is_from": "the Materials Project"}], "energy_above_that_mixture_meV_per_atom": 35}, "notes_on_the_results": {"notes": ["With a gap as narrow as this crystal's, r²SCAN+U can put the wrong valley lowest, as it does in Ge.", "Through its 8 O, Cd shares edges with 2 Cd, 2 Ni and 8 Pt. Through its 4 O, Ni shares edges with 2 Cd, and corners with 8 Pt. Through its 6 O, Pt shares edges with 4 Cd and 2 Pt, and corners with 4 Ni and 2 Pt (Pt–O–Pt 126°).", "This is the lowest state found from six collinear starts. The list's distances and energies, per Ni, are from rougher runs with fewer k-points, on the structure relaxed from parallel spins. With the two compared states relaxed and with the full k-points, this state lies 376 meV per Ni below parallel spins. Of the final runs with clear moments, the lowest is antiferromagnetic, with moments of up to 1.6 μB, and lies 373 meV per Ni above the ground state.", "Occupations of the d shells' natural orbitals, out of 1 for each spin, with U = 2.4 eV on Ni: Ni, 0.99, 0.98, 0.97, 0.93, 0.37 in both spins.", "The band gap is indirect, from Γ to a point near k = (0, 0.67, 0.5). The least direct gap lies at Γ. Here k is in the reciprocal axes of the conventional cell."]}, "run_times": {"relaxation_and_ground_state": ["Our DFT code, r²SCAN+U single point, 12 runs: from 12 s (10 atoms, 112 k-points) to 70 s (20 atoms, 72 k-points, spin-polarised, light settings) on 4 vCPUs (Intel Xeon), summing to 6.4 min.", "Our DFT code, r²SCAN+U relaxation (10 atoms, 150 k-points, 6 steps): 32 s on 4 vCPUs (Intel Xeon).", "Our DFT code, r²SCAN+U relaxation, 9 runs (spin-polarised): from 11 s (20 atoms, 75 k-points, 4 steps) to 45 s (20 atoms, 180 k-points, 2 steps) on 16 vCPUs, summing to 3.8 min.", "Our DFT code, r²SCAN+U single point with band energies (10 atoms, 360 k-points, bands at 188 k-points): 11 s on 16 vCPUs (Intel Xeon).", "Our DFT code, r²SCAN+U single point with band energies (10 atoms, 360 k-points, bands at 32 k-points): 35 s on 4 vCPUs (Intel Xeon).", "Our DFT code, r²SCAN+U+SOC single point with band energies (10 atoms, 112 k-points, bands at 12 k-points): 12 s on 16 vCPUs (Intel Xeon).", "Together these used 97 vCPU-minutes."]}}